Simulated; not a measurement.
{"formula": "EuCo2Al9", "space_group": "P6/mmm", "property": "optical response and colour of a metal", "method": {"name": "r²SCAN", "program": "dft", "known_error": "In our tests on 21 metals, its reflectance near 633 nm missed the measured one by 4 percentage points in the median, but by 19 to 28 in copper, TiN and AuAl₂, and in an earlier test by 38 in VN."}, "notes": ["The spectrum is that of independent particles, without local fields or spin–orbit coupling. The free electrons' damping isn't calculated, but taken as 0.1 eV. The transitions between bands are smeared by 0.1 eV, and their lifetimes, which would smooth peaks and dips, are left out.", "A reflectance is a flat surface's at normal incidence, and the colour is that of its mirror reflection in daylight. They and ε are means over polarisations. The film is free-standing and has that mean ε, and the sunlight is AM1.5G. The sphere is far smaller than the wavelength, and a value for a range is a mean over photon energy.", "These are the figures of the magnetic order that is given, and can change much with that order. The plasma energy and colour can be far off if the moments are false. r²SCAN misplaces the f levels of Eu, so the transitions from or to them are unreliable.", "The lowest plasmon is taken as the first energy at which ε₁ rises through zero with an ε₂ under 2, or under 5 if that zero is sharp. The strongest peak of energy loss can lie far higher. Over 8 eV ε₁ often grazes zero, so the plasmon can be many eV wide, and another zero could have counted. Its energy hasn't been tested against measurement.", "The remaining notes are on the crystal's structure and ground state.", "r²SCAN puts Eu's filled 4f levels too high, which narrows the gap of a compound of divalent Eu or closes it, and its volume can be 5% too small.", "r²SCAN can choose the wrong magnetic order in a metal."], "caution": "The crystal's structure or ground state is in some doubt; see the notes after the results.", "values": {"unscreened_plasma_energy_of_free_electrons_eV": 3.19, "least_unscreened_plasma_energy_over_polarisations_eV": 2.84, "polarisation_of_plasmon_and_onset": "along c", "lowest_plasmon_eV": 15.24, "interband_onset_eV": null, "reflectance_percent": {"450 nm": 55, "550 nm": 59, "633 nm": 59, "650 nm": 59}, "permittivity_at_633_nm": {"ε1": 6.0, "ε2": 34}, "interband_ε2": {"0.5 eV": 12, "0.75 eV": 18, "1 eV": 24, "1.25 eV": 24, "1.5 eV": 27, "2 eV": 32, "3 eV": 21, "5 eV": 7.4}, "colour_CIELAB": {"L*": 81, "a*": -2, "b*": 3, "C*": 3}, "sunlight_absorbed_by_an_opaque_piece_percent": 45, "daylight_through_a_10_nm_film_percent": 15, "width_of_hyperbolic_range_eV": 0.0, "absorption_of_a_small_sphere_in_water_um2_per_um3": {"400 to 700 nm": 10, "700 to 1350 nm": 3.1}, "mean_interband_ε2_from_800_to_2500_nm": 22}, "structure": {"cell": {"a": 7.818, "c": 3.882}, "sites": [["Eu", "1a", 0, 0, 0], ["Co", "2c", "1/3", "2/3", 0], ["Al", "3f", 0.5, 0, 0], ["Al", "6m", 0.2141, 0.4282, 0.5]], "relaxed_in": "r²SCAN", "starting_structure": "a measured one from the Crystallography Open Database"}, "ground_state": {"method": "r²SCAN", "program": "dft", "energy_above_hull_meV_per_atom": 0, "magnetic_order": "ferromagnetic", "kind_of_order_is_decided_in_this_method": false}, "notes_on_the_results": {"notes": ["The free electrons' plasma energy is 3.19 eV (2.8 across c and 3.8 along c). The plasmon is given for light polarised along c, where the crystal conducts best. That polarisation's ε₁ first rises through zero at 0.71 eV, but with an ε₂ of 12 that is too damped to count as a plasmon. The lowest zero that is sharp, or has little loss, is the plasmon at 15.24 eV.", "Up to 8 eV, the mean ε₂ of the transitions between bands has a local peak of 36 at 1.9 eV. For light polarised along c, the ε₂ of the transitions between bands is already over 1 at 0.3 eV, the lowest energy that is looked at, so no onset is given. A clear window, in which it stays under 1 just above the plasmon, is looked for only where the plasmon lies under 5 eV.", "At 633 nm, by axis, ε is 3.3 + 41i across c and 11 + 21i along c. Depending on the polarisation, it reflects 63% across c and 50% along c, a contrast of 14 points by the unrounded values.", "The absorption of a small sphere of it in water has no strong, clear peak between 0.5 and 5 eV, but rises to 62 μm² per μm³ by 5 eV. The sphere's plasmon needs ε₁ near −3.5 and a small ε₂.", "From 2.13 eV to 3.16 eV, ε₁ is negative for one polarisation and positive for another, and that is the widest of several such stretches. But to count as hyperbolic it has to be larger in size than ε₂ in both, and no such range is 0.05 eV wide. Within that stretch it comes nearest at 2.56 eV, where ε is −6.7 + 21i across c and 11 + 22i along c.", "The remaining notes are on the crystal's structure and ground state.", "The magnetic order is undecided, since the lowest states are too close to rank with confidence."]}, "run_times": {"this_property": ["r²SCAN single point with independent-particle optics (12 atoms, 624 k-points, 83 empty bands, spin-polarised): 8.7 min on 16 vCPUs (AMD EPYC)."]}}